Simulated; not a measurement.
{"formula": "Na2TlLaCl6", "space_group": "R3", "property": "electric field gradients and quadrupole couplings", "method": {"name": "r²SCAN+rVV10", "program": "dft", "known_error": "In our tests on 74 crystals, 83 quadrupole couplings of various elements lay typically 10% from the measured ones, and within 25% four times in five, though small ones can be far off."}, "notes": ["The gradients are for atoms at rest. Vzz is the tensor's principal value of largest size. A coupling is the size of eQVzz/h, for the isotope's tabulated quadrupole moment Q (Stone, IAEA, INDC(NDS)-0833, 2021). A site's number counts its element's sites in the structure's order.", "Spin–orbit coupling is left out, which can move the gradients at and beside Tl. In our tests it moved some heavy elements' by next to nothing, and Bi's in Bi₂Se₃ by over half.", "We haven't compared a gradient at Tl with measurement, so the known error doesn't cover it.", "The remaining notes are on the crystal's structure and ground state.", "Without spin–orbit coupling, the gap in r²SCAN+rVV10 of a halide of Tl or Pb is typically about 10% too narrow.", "With spin–orbit coupling a gap in r²SCAN+rVV10 is usually too narrow, so it needn't be nearer the real one than the gap without."], "caution": "Some of these results are doubtful; see the notes after them.", "structure": {"cell": {"a": 7.224, "c": 18.984}, "sites": [["Na", "3a", 0, 0, 0], ["Na", "3a", 0, 0, 0.488], ["Tl", "3a", 0, 0, 0.2116], ["La", "3a", 0, 0, 0.6897], ["Cl", "9b", 0.0124, 0.3559, 0.753], ["Cl", "9b", 0.0183, 0.5967, 0.2563]], "relaxed_in": "r²SCAN+rVV10", "starting_structure": "a calculated one from the Alexandria database"}, "values": {"sites": {"Na1": {"Vzz_1e21_V_per_m2": 0.079, "asymmetry": 0.0, "isotope": "23Na", "quadrupole_coupling_size_MHz": 0.198, "highest_NQR_line_MHz": 0.099}, "Na2": {"Vzz_1e21_V_per_m2": 0.078, "asymmetry": 0.0, "isotope": "23Na", "quadrupole_coupling_size_MHz": 0.196, "highest_NQR_line_MHz": 0.098}, "Tl": {"Vzz_1e21_V_per_m2": 6.55, "asymmetry": 0.0}, "La": {"Vzz_1e21_V_per_m2": 2.81, "asymmetry": 0.0, "isotope": "139La", "quadrupole_coupling_size_MHz": 14.0, "highest_NQR_line_MHz": 3.0}, "Cl1": {"Vzz_1e21_V_per_m2": -2.36, "asymmetry": 0.98, "isotope": "35Cl", "quadrupole_coupling_size_MHz": 4.66, "highest_NQR_line_MHz": 2.67}, "Cl2": {"Vzz_1e21_V_per_m2": 2.09, "asymmetry": 0.44, "Vzz_axis": "at 88° to its shortest bond (to Na)", "isotope": "35Cl", "quadrupole_coupling_size_MHz": 4.13, "highest_NQR_line_MHz": 2.13}}}, "ground_state": {"method": "r²SCAN+rVV10", "program": "dft", "energy_above_hull_meV_per_atom": 71, "magnetic_order": "none"}, "notes_on_the_results": {"notes": ["By Löwdin's projections, Cl1's p orbital along the axis of Vzz holds 1.89 electrons, and the two across it 1.84 each on average; Cl2's p orbital along the axis of Vzz holds 1.80 electrons, and the two across it 1.88 each on average. These counts move charge from anions to cations, so they compare only between sites with like neighbours, and to about 0.03 electron. In our tests an imbalance of under 0.2 electron followed the gradient poorly.", "Where the asymmetry is near 1, Vzz's sign and axis say little."]}, "run_times": {"this_property": ["r²SCAN+rVV10 single point with electric field gradients (10 atoms, 5×5×5 k-mesh): 52 s on 4 vCPUs (Intel Xeon).", "r²SCAN+rVV10 single point (10 atoms, 5×5×5 k-mesh): 58 s on 4 vCPUs (Intel Xeon).", "Together these used 7.3 vCPU-minutes."]}}